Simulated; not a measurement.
{"formula": "Cs2CO3", "space_group": "P2_1/c", "property": "relaxed structure and ground state", "method": {"name": "r²SCAN", "program": "VASP 6.6.1", "in_general": "The crystal is relaxed with density functional theory in VASP, a plane-wave PAW code, using r²SCAN, a meta-GGA functional, with spin. DFT starts from a learned potential's guess (PET-MAD or PET-OMat) where that lies near the starting structure, and from the starting structure too where the guess goes far. A few collinear magnetic orders are tried wherever a moment survives, and the relaxation keeps the starting symmetry unless such an order lowers it. All this is at 0 K, for perfectly ordered crystals, without zero-point energy, spin–orbit coupling, a Hubbard U or long-range dispersion forces. VASP gives the energies, forces and stresses, and our own optimiser moves the atoms and the cell, with the stress corrected for the finite cutoff."}, "structure": {"cell": {"a": 6.108, "b": 10.11, "c": 8.315, "beta": 97.11}, "sites": [["Cs", "4e", 0.2452, 0.1976, 0.4859], ["Cs", "4e", 0.2529, 0.5885, 0.3332], ["C", "4e", 0.2668, 0.5709, 0.7387], ["O", "4e", 0.1311, 0.6064, 0.8381], ["O", "4e", 0.2461, 0.0442, 0.1694], ["O", "4e", 0.4247, 0.6487, 0.7074]], "relaxed_in": "r²SCAN", "starting_structure": "a calculated one from the Materials Project", "before_relaxation": {"space_group": "P2_1/c", "cell": {"a": 6.166, "b": 10.399, "c": 7.989, "beta": 97.02}, "sites": [["Cs", "4e", 0.2385, 0.2163, 0.4773], ["Cs", "4e", 0.2582, 0.5834, 0.3183], ["C", "4e", 0.2542, 0.5803, 0.7367], ["O", "4e", 0.0982, 0.6262, 0.8141], ["O", "4e", 0.2415, 0.0364, 0.1774], ["O", "4e", 0.4234, 0.6504, 0.7154]]}}, "values": {"volume_Å3_per_atom": 21.23, "density_g_per_cm3": 4.25, "formation_energy_eV_per_atom": -1.881, "cohesive_energy_eV_per_atom": 4.78, "band_gap_eV": 3.96, "least_direct_gap_eV": 3.97, "magnetic_order": "none"}, "notes_on_the_results": {"notes": ["Relaxed Cs₂CO₃: space group P2_1/c, 24 atoms in the primitive cell, 21.23 Å³ per atom, 4.25 g/cm³", "Neighbours: Cs1 has 7 O (6 at 3.02 to 3.35 and 1 at 3.86 Å) and 2 C at 3.42 and 3.75 Å [1 more O at 4.02 Å]. Cs2 has 8 O at 3.08 to 3.25 Å and 4 C (1 at 3.37, 1 at 3.46 and 2 at 3.54 Å). C has 3 O (1 at 1.29 and 2 at 1.30 Å) and 5 Cs at 3.37 to 3.54 Å. O1 has 1 C at 1.29 Å and 5 Cs (4 at 3.02 to 3.35 and 1 at 3.86 Å). O2 has 1 C at 1.30 Å and 5 Cs at 3.02 to 3.11 Å. O3 has 1 C at 1.30 Å and 5 Cs at 3.09 to 3.22 Å. The shortest Cs–Cs distance is 3.90 Å.", "DFT ends in this structure both from the starting structure and from a learned potential's guess.", "Formation energy: −1.881 eV per atom, from bcc Cs (space group Im-3m), graphite (space group P6_3/mmc) and O₂ molecules.", "Cohesive energy: 4.78 eV per atom, from free atoms. The elements' own are Cs 0.69, C 7.61, O 2.81.", "Magnetism: no moments survive from a start with parallel spins.", "Band gap (r²SCAN): 3.96 eV, indirect, from a point near k = (0.2, 0, −0.2) to Γ. At their nearest, the two edges' k-points lie 0.24 Å⁻¹ apart. The least direct gap is 3.97 eV, at Γ. Here k is in the reciprocal axes of the conventional cell."]}, "run_times": {"this_calculation": ["The learned potential PET-MAD, first guess at the structure, which DFT may not use (24 atoms): 13 s on 4 vCPUs (Intel Xeon).", "VASP, r²SCAN single point, 2 runs (24 atoms, 12 k-points, spin-polarised, light settings): 9.6 to 9.8 min each on 4 vCPUs (AMD EPYC).", "VASP, r²SCAN single point (24 atoms, 45 k-points): 5.2 min on 16 vCPUs (Intel Xeon).", "The learned potential PET-OMat, finite-difference Hessian to precondition DFT's relaxation, 3 runs (24 atoms): 9 to 16 s each on 4 vCPUs, summing to 34 s.", "VASP, r²SCAN relaxation, unconverged (24 atoms, 12 k-points, 26 steps): 32 min on 16 vCPUs (Intel Xeon).", "VASP, r²SCAN relaxation, 2 runs (24 atoms): 5.4 min (12 k-points, 5 steps) and 38 min (8 k-points, 17 steps) on 16 vCPUs.", "VASP, r²SCAN single point with band energies (24 atoms, 24 k-points, bands at 97 k-points): 20 min on 16 vCPUs (Intel Xeon).", "Together these used 28 vCPU-hours."]}}